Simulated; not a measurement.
{"formula": "Na4TlF5", "space_group": "C2/m", "property": "orbital make-up of the electronic states", "method": {"name": "r²SCAN, with Löwdin's projections of the states", "program": "our DFT code", "known_error": "In our tests on 61 crystals, our DFT code and VASP agreed within 0.05 eV on a centre and 1 point on a share nine times in ten, but another choice of orbitals often changes a share by 10 to 60% of itself, and typically moves a centre by 0.1 eV, or by 0.3 for an early metal's d and 0.7 for a metal's p."}, "notes": ["Our DFT code projects the states on free atoms' orbitals, made orthogonal by Löwdin's method, and our own script averages over energy, so counts and shares are approximate.", "A shell's centre is the mean energy of the middle 80% of its filled states, over all its element's atoms, and its marks are the means around their 10% and 90% points. Its count includes its share of the bonds, so a formally empty shell has one too.", "What a shell has below the lowest energy that is counted, as in the 2s bands of N, O and F, is left out, so its count can be short.", "Energies are from the valence-band top, and states are counted down to −12 eV, or −17 for Tl 6s. A shell may have gaps between its marks, so its centre is a mean and needn't be a level. Weight in a distant band can pull a mark far out, and the centre too.", "The shares of the highest filled and the lowest empty state are means over any states that are degenerate with them. Those within 0.3 eV can differ, since a flatter band nearby can outweigh that state.", "The rest of the states lies in shells that aren't named, such as most elements' outer s, or in no orbital, as between the atoms. Most metals' empty p shells aren't projected on, so their neighbours' counts and shares take in part of that weight.", "These states are calculated without spin–orbit coupling, which would split Tl 6p.", "The remaining notes are on the crystal's structure and ground state.", "Without spin–orbit coupling, the gap in r²SCAN of a halide of Tl or Pb is typically about 10% too narrow.", "With spin–orbit coupling a gap in r²SCAN is usually too narrow, so it needn't be nearer the real one than the gap without."], "structure": {"cell": {"a": 11.141, "b": 3.347, "c": 8.666, "beta": 118.48}, "sites": [["Na", "4i", 0.1927, 0, 0.7692], ["Na", "4i", 0.402, 0, 0.5937], ["Tl", "2a", 0, 0, 0], ["F", "2c", 0, 0, 0.5], ["F", "4i", 0.2092, 0, 0.3261], ["F", "4i", 0.3919, 0, 0.1428]], "relaxed_in": "r²SCAN", "starting_structure": "a calculated one from the Alexandria database"}, "values": {"filled_shells": {"Tl 6s": {"electrons_per_atom": 1.7, "centre_eV": -2.84, "lower_mark_eV": -5.3, "upper_mark_eV": -0.1}, "Tl 6p": {"electrons_per_atom": 0.6, "centre_eV": -3.26, "lower_mark_eV": -4.8, "upper_mark_eV": -1.9}, "F 2p": {"electrons_per_atom": 5.8, "centre_eV": -2.67, "lower_mark_eV": -3.4, "upper_mark_eV": -2.1}}, "shares_within_0.3_eV_of_the_valence_band_top_percent": {"Tl 6s": 53, "F 2p": 43, "Tl 6p": 2, "the rest": 2}, "shares_within_0.3_eV_of_the_conduction_band_bottom_percent": {"Tl 6p": 80, "F 2p": 13, "Tl 6s": 2, "the rest": 5}, "shares_of_the_highest_filled_state_percent": {"Tl 6s": 60, "F 2p": 39, "the rest": 1}, "shares_of_the_lowest_empty_state_percent": {"Tl 6p": 81, "F 2p": 13, "the rest": 5}}, "ground_state": {"method": "r²SCAN", "program": "our DFT code", "energy_above_hull_meV_per_atom": 61, "magnetic_order": "none"}, "run_times": {"this_property": ["Our DFT code, r²SCAN single point with density of states (10 atoms, 8×8×8 k-mesh, 18×18×18 k-mesh for the density of states): 52 s on 16 vCPUs (Intel Xeon)."]}}